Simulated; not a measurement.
{"formula": "Sr2Ge2Se5", "space_group": "P2_1/c", "property": "point defect", "of": {"defect": "P on Se's site", "site": ["Se", "4e", 0.0996, 0.0887, 0.9406]}, "method": {"name": "HSE06 supercell at one k-point, with the atoms held where r²SCAN+rVV10 left them after a search in PBEsol, and corrected for its size", "program": "VASP 6.6.1, with our DFT code for the band gap and the permittivities, and pydefect 0.10.1 for the correction"}, "notes": ["Charges from +1 to −1 were calculated, in a supercell of 72 atoms whose images lie 12.1 Å apart. There, at one mean-value k-point, away from Γ, VASP relaxed twelve defect structures with PBEsol, and then, with r²SCAN+rVV10, the best at each charge that the defect held. A relaxation stops, often at its first step in the second functional, once it is predicted to gain under 4 meV more in the first or 8 meV in the second, and that gain is counted. One that runs out of steps may have up to 50 meV left. The size correction (after Kumagai and Oba) uses a static permittivity of 11.5 to 15.6 by axis. Of three sites it is on the one that is lowest at a charge of −1, by 0.58 and 0.80 eV in PBEsol. Its other charges were started only there, and on another site its levels may differ. Of the five sites that Se has, only three were calculated.", "Only the nearest neighbours are listed, so longer bonds may be left out.", "The remaining notes are on the crystal's structure and ground state.", "The gap in r²SCAN+rVV10 is typically 20 to 30% too narrow, by our tests."], "values": {"host_band_gap_eV": 2.15, "stable_charges": [1, -1], "transition_levels": [{"charges": "+1/-1", "above_valence_band_eV": 1.08, "below_conduction_band_eV": 1.07}]}, "structure": {"cell": {"a": 8.451, "b": 12.29, "c": 12.094, "beta": 130.58}, "sites": [["Sr", "4e", 0.0142, 0.1625, 0.4685], ["Sr", "4e", 0.4597, 0.6971, 0.5211], ["Ge", "4e", 0.1589, 0.0507, 0.1638], ["Ge", "4e", 0.4861, 0.0195, 0.6879], ["Se", "4e", 0.0656, 0.2056, 0.2214], ["Se", "4e", 0.0996, 0.0887, 0.9406], ["Se", "4e", 0.253, 0.5575, 0.9575], ["Se", "4e", 0.3224, 0.5079, 0.286], ["Se", "4e", 0.4776, 0.7125, 0.7928]], "relaxed_in": "r²SCAN+rVV10", "starting_structure": "a calculated one from the Materials Project"}, "ground_state": {"method": "r²SCAN+rVV10", "program": "our DFT code", "energy_above_hull_meV_per_atom": 0, "magnetic_order": "none"}, "notes_on_the_results": {"notes": ["VASP then ran HSE06 on four of the defect's structures and on the perfect cell, with the atoms held. Those are the states that were stable in r²SCAN or might become so, and the hybrid hasn't tested any other charge. The valence-band top is the perfect cell's highest level, moved by r²SCAN's step from its k-point to the true top, and the gap of 2.1 eV is HSE06's by our DFT code.", "As the Fermi level rises through the gap, the defect's charge goes from +1 to −1. (+1/−1) lies 1.08 eV above the valence-band top and 1.07 eV below the conduction-band bottom. It takes more than one electron at once (negative U), and there the charge 0 lies 0.32 eV higher.", "Counting from the valence-band top, the study from r²SCAN+rVV10's energies, in the same gap, has (+1/−1) at 0.95 eV.", "At a charge of −1, it has 2 Ge at 2.29 Å, where Se had 2 Ge at 2.39 to 2.45 Å. At a charge of +1, it has 1 Se at 2.28 Å and 2 Ge at 2.38 Å, where Se had 2 Ge at 2.39 to 2.45 Å, and one Se atom has moved 1.6 Å towards the defect's site."], "on_the_method": {"known_error": "Only two deep acceptors' levels were checked, which were 0.06 and 0.13 eV deeper than measured."}}, "run_times": {"this_property": ["Our DFT code, r²SCAN single point (36 atoms, 12 k-points): 48 s on 4 vCPUs (AMD EPYC).", "Our DFT code, r²SCAN single point (36 atoms, 54 k-points): 38 s on 16 vCPUs (AMD EPYC).", "Our DFT code, r²SCAN single point with band energies, 3 runs (36 atoms, 12 k-points): from 33 s (bands at 29 k-points) to 57 s (bands at 54 k-points) on 16 vCPUs (AMD EPYC), summing to 2.0 min.", "Our DFT code, HSE06 single point with band energies (36 atoms, 8 k-points, bands at 2 k-points): 6.0 min on 32 vCPUs (AMD EPYC).", "Our DFT code, r²SCAN single point with band energies (36 atoms, 24 k-points, bands at 4 k-points): 19 s on 16 vCPUs (AMD EPYC).", "Our DFT code, r²SCAN DFPT Γ-point phonons, permittivity and Born charges with their ground state (36 atoms, 24 k-points, further k-points of its own for the field's response): 7.3 min on 16 vCPUs (AMD EPYC).", "pydefect, finite-size charge corrections, 42 runs: 2 to 4 s each on 4 vCPUs (AMD EPYC), summing to 1.8 min.", "Its runs, timed or not, include those on the perfect crystal, and the semilocal search for the defect's structures."]}}